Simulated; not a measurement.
{"subject": "Diffusion of Al in place of Si, with one Si vacancy, along the (101) twin boundary of NiSi (MnP type)", "series": ["Vacancies, alone or with a guest, diffusing along the (101) twin boundary of NiSi (MnP type), in which the moving element changes", "Diffusion of Al in place of Si, with one Si vacancy, along grain boundaries of NiSi (MnP type), in which the boundary changes"], "method": "Plane-wave PAW r²SCAN, at a cutoff of 480 eV, with no spin–orbit coupling, zero-point energy, tunnelling or entropy. The periodic cell has 224 sites and one defect, 10.1 Å from its images. Its size is fixed, as are the atoms at its second boundary, 13.3 Å away. The perfect crystal's cell has 96 sites, and meshes that are about as dense. A learned potential proposed the defect's forms and the hops between them, some of several atoms at once, within about 4.5 Å of the boundary. An optimiser of ours then relaxed on r²SCAN's forces the forms that might be lowest, and the forms and saddles of the lowest routes, aiming at 0.03 eV/Å, on 4 k-points and with a Gaussian smearing of 0.25 eV. Those runs had no spin. It passed by those of the host's hops that the potential, corrected by the case's DFT results, put about 0.3 eV or more under their route's top. Hops in which atoms pass from site to site in a ring round the cell, or that take an antisite about half its width from the rest of the defect, were left out. Each relaxed hop was traced from end to end, in steps that move no atom by more than about 1 Å, so a short one may have no points but its ends and its top. No frequencies were calculated. Each energy is a single point on 21 k-points, with a search for lower electronic states, extrapolated from a smearing of 0.15 eV. There the program solves a few k-points and interpolates to the rest, and the search's trials take a coarser mesh. The other methods are such single points on r²SCAN's deciding structures, on 21 k-points, scaled to their own volume of NiSi: PBEsol (360 eV, lengths × 0.9978) and RPBE (360 eV, lengths × 1.0162). Lengths, charges and moments are r²SCAN's. A route is a chain of hops that carries Al on without end, at least partly along the named direction, and its migration barrier is its highest point over that defect's lowest form. A guest and its vacancy or extra atom travel together, within about half the cell's width, so routes on which they part are left out. Of the host's atoms only Si was sent from site to site, so forms and routes with antisites weren't sought, though any that turned up count. They could raise or lower the barrier. Each migration barrier counts from the lowest state in its own cell, so where the boundary binds the mover it can have a higher one than the crystal and still carry more.", "known_errors": "In random cases without a gap, a second search, twice as hard and on another potential, changed the easiest direction's value by 0.03 eV on average (2% of the mean value), and by over 0.1 eV in 4 of 32, and the other direction's by 0.02 eV on average (1% of the mean value), and by over 0.1 eV in 3 of 32. In tests, mostly of metals' grain boundaries, a new search in a cell of about twice the area changed the easiest direction's value by 0.15 eV on average (8% of the mean value), and by over 0.1 eV in 7 of 12, and the other direction's by 0.13 eV on average (6% of the mean value), and by over 0.1 eV in 3 of 11. One ordered boundary or interface at 0 K isn't a real one, which is more disordered and has many routes. ", "lab_check": "Too few measurements could be compared to pass or fail our migration barriers in conducting compounds. The mean error of r²SCAN was 1.56 eV for 3 loosely measured activation energies of guests in films of TiN (205% of their size, with all of ours too high). Such measurements disagree widely, and a film may have open gaps between its grains.", "clean_boundary": {"method": "r²SCAN", "crystal": "MnP type", "disorientation_deg": 85.01, "energy_J_m2": 0.573, "excess_volume_A": 0.15, "roomiest_hole_radius_A": 2.06, "roomiest_hole_radius_in_the_bulk_A": 1.93, "repeat_in_coincidence_cells": 2, "found_by": "A search of 978 trials on interatomic potentials, ranked by the learned PET-MAD, varied the grains' slide, the boundary's number of atoms and its repeat, at the crystal's composition. r²SCAN relaxed the lowest candidates, and this is the lowest of those that ended soundly, or the simplest that ties with it."}, "in_the_perfect_crystal": [{"defect": "Al in place of Si, with one Si vacancy", "searched": {"PET-MAD": {"starts": 53, "forms": 34, "paths": 247}, "r²SCAN": {"forms": 21, "paths": 2, "further_tops_looked_at": 9}}, "forms": [{"form": "A", "Al": {"neighbours_A": {"Ni": [2.37, 2.37, 2.38, 2.43, 2.44, 2.47], "Si": [2.68, 2.68]}, "next_atom_beyond_those_A": 3.06, "Voronoi_volume_A3": 13.1, "from_the_nearest_Si_site_A": 0.11, "Bader_charge_e": 1.99}, "emptiest_Si_site_before_it_was_emptied": {"neighbours_A": {"Ni": [2.26, 2.31, 2.31, 2.36, 2.39, 2.39], "Si": [2.65, 2.65]}, "next_atom_beyond_those_A": 3.16, "Voronoi_volume_A3": 12.3}, "nearest_atom_to_that_site_now_A": 2.25, "Al_to_that_A": 5.16, "over_the_lowest_form_eV": {"r²SCAN": 0.0}}, {"form": "B", "Al": {"neighbours_A": {"Ni": [2.36, 2.38, 2.38, 2.43, 2.45, 2.48], "Si": [2.68, 2.69]}, "next_atom_beyond_those_A": 3.04, "Voronoi_volume_A3": 13.1, "from_the_nearest_Si_site_A": 0.13, "Bader_charge_e": 1.99}, "emptiest_Si_site_before_it_was_emptied": {"neighbours_A": {"Ni": [2.26, 2.31, 2.31, 2.36, 2.39, 2.39], "Si": [2.65, 2.65]}, "next_atom_beyond_those_A": 3.16, "Voronoi_volume_A3": 12.3}, "nearest_atom_to_that_site_now_A": 2.24, "Al_to_that_A": 4.53, "over_the_lowest_form_eV": {"r²SCAN": 0.02}}, {"form": "C", "Al": {"neighbours_A": {"Ni": [2.37, 2.37, 2.37, 2.43, 2.43, 2.46], "Si": [2.67, 2.68]}, "next_atom_beyond_those_A": 3.05, "Voronoi_volume_A3": 13.1, "from_the_nearest_Si_site_A": 0.09, "Bader_charge_e": 1.99}, "emptiest_Si_site_before_it_was_emptied": {"neighbours_A": {"Ni": [2.26, 2.31, 2.31, 2.36, 2.39, 2.39], "Si": [2.65, 2.65]}, "next_atom_beyond_those_A": 3.16, "Voronoi_volume_A3": 12.3}, "nearest_atom_to_that_site_now_A": 2.24, "Al_to_that_A": 5.83, "over_the_lowest_form_eV": {"r²SCAN": 0.05}}, {"form": "D", "Al": {"neighbours_A": {"Ni": [2.33, 2.4, 2.4, 2.42, 2.45, 2.58], "Si": [2.6]}, "next_atom_beyond_those_A": 2.93, "Voronoi_volume_A3": 14.2, "from_the_nearest_Si_site_A": 0.19, "Bader_charge_e": 1.94}, "emptiest_Si_site_before_it_was_emptied": {"neighbours_A": {"Ni": [2.26, 2.31, 2.31, 2.36, 2.39, 2.39], "Si": [2.65, 2.65]}, "next_atom_beyond_those_A": 3.16, "Voronoi_volume_A3": 12.3}, "nearest_atom_to_that_site_now_A": 2.25, "Al_to_that_A": 2.47, "over_the_lowest_form_eV": {"r²SCAN": 0.09}}, {"form": "E", "Al": {"neighbours_A": {"Ni": [2.35, 2.38, 2.39, 2.43, 2.43, 2.46], "Si": [2.66, 2.67]}, "next_atom_beyond_those_A": 3.07, "Voronoi_volume_A3": 13.1, "from_the_nearest_Si_site_A": 0.06, "Bader_charge_e": 1.99}, "emptiest_Si_site_before_it_was_emptied": {"neighbours_A": {"Ni": [2.26, 2.31, 2.31, 2.36, 2.39, 2.39], "Si": [2.65, 2.65]}, "next_atom_beyond_those_A": 3.16, "Voronoi_volume_A3": 12.3}, "nearest_atom_to_that_site_now_A": 2.26, "Al_to_that_A": 3.38, "over_the_lowest_form_eV": {"r²SCAN": 0.13}}, {"form": "F", "Al": {"neighbours_A": {"Ni": [2.36, 2.37, 2.37, 2.39, 2.46, 2.48], "Si": [2.62, 2.68]}, "next_atom_beyond_those_A": 3.03, "Voronoi_volume_A3": 12.9, "from_the_nearest_Si_site_A": 0.11, "Bader_charge_e": 2.0}, "emptiest_Si_site_before_it_was_emptied": {"neighbours_A": {"Ni": [2.26, 2.31, 2.31, 2.36, 2.39, 2.39], "Si": [2.65, 2.65]}, "next_atom_beyond_those_A": 3.16, "Voronoi_volume_A3": 12.3}, "nearest_atom_to_that_site_now_A": 2.26, "Al_to_that_A": 3.32, "over_the_lowest_form_eV": {"r²SCAN": 0.14}}], "main_hops": [{"hop": 1, "between_forms": ["D", "D"], "atoms_that_move_A": [["Al", 2.3]], "Al_at_the_top": {"neighbours_A": {"Ni": [2.21, 2.21]}, "next_atom_beyond_those_A": 2.67, "Voronoi_volume_A3": 15.1, "Bader_charge_e": 1.87}, "top_over_its_two_ends_eV": {"r²SCAN": [0.54, 0.54]}, "top_over_the_lowest_form_eV": {"r²SCAN": 0.63}}, {"hop": 2, "between_forms": ["E", "F"], "atoms_that_move_A": [["Si", 3.2]], "Si_at_the_top": {"neighbours_A": {"Ni": [2.16, 2.17, 2.19, 2.32], "Si": [2.29], "Al": [2.55]}, "next_atom_beyond_those_A": 2.88, "Voronoi_volume_A3": 12.9, "Bader_charge_e": 0.3}, "top_over_its_two_ends_eV": {"r²SCAN": [1.31, 1.3]}, "top_over_the_lowest_form_eV": {"r²SCAN": 1.44}}], "lowest_route_in_any_direction": {"hops_in_a_repeat": 14, "repeat_A": 3.35, "highest_hop": 2, "migration_barrier_eV": {"r²SCAN": 1.44, "PBEsol": 1.53, "RPBE": 1.34}}}], "at_the_boundary": [{"defect": "Al in place of Si, with one Si vacancy", "searched": {"PET-MAD": {"starts": 284, "forms": 370, "paths": 1361}, "r²SCAN": {"forms": 57, "paths": 48, "further_tops_looked_at": 32}}, "forms": [{"form": "A", "Al": {"height_A": 0.25, "neighbours_A": {"Ni": [2.37, 2.39, 2.42, 2.46, 2.46, 2.97], "Si": [2.69, 2.7]}, "next_atom_beyond_those_A": 3.05, "Voronoi_volume_A3": 14.3, "from_the_nearest_Si_site_A": 0.07, "Bader_charge_e": 1.95}, "emptiest_Si_site_before_it_was_emptied": {"height_A": 3.19, "neighbours_A": {"Ni": [2.31, 2.35, 2.35, 2.39, 2.4, 2.4], "Si": [2.63, 2.63]}, "next_atom_beyond_those_A": 2.9, "Voronoi_volume_A3": 12.6}, "nearest_atom_to_that_site_now_A": 2.34, "Al_to_that_A": 5.64, "over_the_lowest_form_eV": {"r²SCAN": 0.0}}, {"form": "B", "Al": {"height_A": 1.8, "neighbours_A": {"Ni": [2.36, 2.38, 2.41, 2.42, 2.49], "Si": [2.62, 2.69, 2.69, 2.88]}, "next_atom_beyond_those_A": 3.09, "Voronoi_volume_A3": 13.9, "from_the_nearest_Si_site_A": 0.06, "Bader_charge_e": 2.04}, "emptiest_Si_site_before_it_was_emptied": {"height_A": 3.19, "neighbours_A": {"Ni": [2.31, 2.35, 2.35, 2.39, 2.4, 2.4], "Si": [2.63, 2.63]}, "next_atom_beyond_those_A": 2.9, "Voronoi_volume_A3": 12.6}, "nearest_atom_to_that_site_now_A": 2.34, "Al_to_that_A": 7.21, "over_the_lowest_form_eV": {"r²SCAN": 0.09}}, {"form": "C", "Al": {"height_A": 0.26, "neighbours_A": {"Ni": [2.38, 2.38, 2.41, 2.45, 2.47, 2.95], "Si": [2.69, 2.73]}, "next_atom_beyond_those_A": 3.02, "Voronoi_volume_A3": 14.4, "from_the_nearest_Si_site_A": 0.08, "Bader_charge_e": 1.94}, "emptiest_Si_site_before_it_was_emptied": {"height_A": 1.82, "neighbours_A": {"Ni": [2.29, 2.31, 2.32, 2.32, 2.44], "Si": [2.66, 2.67, 2.71]}, "next_atom_beyond_those_A": 2.93, "Voronoi_volume_A3": 13.4}, "nearest_atom_to_that_site_now_A": 2.3, "Al_to_that_A": 5.44, "over_the_lowest_form_eV": {"r²SCAN": 0.26}}, {"form": "D", "Al": {"height_A": 0.26, "neighbours_A": {"Ni": [2.37, 2.38, 2.45, 2.48, 2.48, 2.87], "Si": [2.68, 2.68]}, "next_atom_beyond_those_A": 3.0, "Voronoi_volume_A3": 14.4, "from_the_nearest_Si_site_A": 0.15, "Bader_charge_e": 1.93}, "emptiest_Si_site_before_it_was_emptied": {"height_A": 0.21, "neighbours_A": {"Ni": [2.29, 2.31, 2.31, 2.36, 2.37], "Si": [2.67, 2.67]}, "next_atom_beyond_those_A": 3.08, "Voronoi_volume_A3": 13.5}, "nearest_atom_to_that_site_now_A": 2.25, "Al_to_that_A": 3.67, "over_the_lowest_form_eV": {"r²SCAN": 0.36}}, {"form": "E", "Al": {"height_A": 0.26, "neighbours_A": {"Ni": [2.38, 2.43, 2.43, 2.43, 2.43], "Si": [2.7, 2.7]}, "next_atom_beyond_those_A": 3.05, "Voronoi_volume_A3": 14.4, "from_the_nearest_Si_site_A": 0.07, "Bader_charge_e": 1.93}, "emptiest_Si_site_before_it_was_emptied": {"height_A": 0.21, "neighbours_A": {"Ni": [2.29, 2.31, 2.31, 2.36, 2.37], "Si": [2.67, 2.67]}, "next_atom_beyond_those_A": 3.08, "Voronoi_volume_A3": 13.5}, "nearest_atom_to_that_site_now_A": 2.28, "Al_to_that_A": 3.76, "over_the_lowest_form_eV": {"r²SCAN": 0.4}}, {"form": "F", "Al": {"height_A": 1.8, "neighbours_A": {"Ni": [2.36, 2.37, 2.41, 2.42, 2.5], "Si": [2.65, 2.68, 2.7, 2.86]}, "next_atom_beyond_those_A": 3.09, "Voronoi_volume_A3": 13.9, "from_the_nearest_Si_site_A": 0.07, "Bader_charge_e": 2.04}, "emptiest_Si_site_before_it_was_emptied": {"height_A": 1.82, "neighbours_A": {"Ni": [2.29, 2.32, 2.32, 2.32, 2.44], "Si": [2.66, 2.67, 2.71]}, "next_atom_beyond_those_A": 2.93, "Voronoi_volume_A3": 13.4}, "nearest_atom_to_that_site_now_A": 2.28, "Al_to_that_A": 5.28, "over_the_lowest_form_eV": {"r²SCAN": 0.4}}, {"form": "G", "Al": {"height_A": 0.23, "neighbours_A": {"Ni": [2.35, 2.39, 2.42, 2.48, 2.5], "Si": [2.64]}, "next_atom_beyond_those_A": 2.92, "Voronoi_volume_A3": 15.1, "from_the_nearest_Si_site_A": 0.11, "Bader_charge_e": 1.83}, "emptiest_Si_site_before_it_was_emptied": {"height_A": 1.82, "neighbours_A": {"Ni": [2.29, 2.32, 2.32, 2.32, 2.44], "Si": [2.66, 2.67, 2.71]}, "next_atom_beyond_those_A": 2.93, "Voronoi_volume_A3": 13.4}, "nearest_atom_to_that_site_now_A": 2.31, "Al_to_that_A": 2.65, "over_the_lowest_form_eV": {"r²SCAN": 0.48}}, {"form": "H", "Al": {"height_A": 1.72, "neighbours_A": {"Ni": [2.34, 2.39, 2.42, 2.43, 2.57], "Si": [2.65, 2.79, 2.8]}, "next_atom_beyond_those_A": 3.09, "Voronoi_volume_A3": 15.0, "from_the_nearest_Si_site_A": 0.15, "Bader_charge_e": 1.91}, "emptiest_Si_site_before_it_was_emptied": {"height_A": 0.21, "neighbours_A": {"Ni": [2.29, 2.31, 2.31, 2.36, 2.37], "Si": [2.67, 2.67]}, "next_atom_beyond_those_A": 3.08, "Voronoi_volume_A3": 13.5}, "nearest_atom_to_that_site_now_A": 2.34, "Al_to_that_A": 2.53, "over_the_lowest_form_eV": {"r²SCAN": 0.64}}, {"form": "I", "Al": {"height_A": 1.79, "neighbours_A": {"Ni": [2.36, 2.37, 2.42, 2.42, 2.51], "Si": [2.67, 2.69, 2.71, 2.87]}, "next_atom_beyond_those_A": 3.07, "Voronoi_volume_A3": 14.0, "from_the_nearest_Si_site_A": 0.08, "Bader_charge_e": 2.03}, "emptiest_Si_site_before_it_was_emptied": {"height_A": 1.82, "neighbours_A": {"Ni": [2.29, 2.31, 2.32, 2.32, 2.44], "Si": [2.66, 2.67, 2.71]}, "next_atom_beyond_those_A": 2.93, "Voronoi_volume_A3": 13.4}, "nearest_atom_to_that_site_now_A": 1.83, "Al_to_that_A": 6.16, "host_atoms_well_off_their_sites": 1, "over_the_lowest_form_eV": {"r²SCAN": 0.86}}, {"form": "J", "Al": {"height_A": 0.31, "neighbours_A": {"Ni": [2.4, 2.41, 2.44, 2.45, 2.46]}, "next_atom_beyond_those_A": 2.71, "Voronoi_volume_A3": 14.4, "from_the_nearest_Si_site_A": 0.13, "Bader_charge_e": 1.92}, "emptiest_Si_site_before_it_was_emptied": {"height_A": 0.3, "neighbours_A": {"Ni": [2.25, 2.3, 2.3, 2.38, 2.38, 2.42, 2.42]}, "next_atom_beyond_those_A": 2.9, "Voronoi_volume_A3": 12.1}, "nearest_atom_to_that_site_now_A": 2.1, "Al_to_that_A": 3.34, "over_the_lowest_form_eV": {"r²SCAN": 1.01}}], "main_hops": [{"hop": 1, "between_forms": ["D", "E"], "atoms_that_move_A": [["Al", 3.63]], "Al_at_the_top": {"height_A": 0.33, "neighbours_A": {"Ni": [2.31, 2.31, 2.39, 2.43, 2.43], "Si": [2.63, 2.63]}, "next_atom_beyond_those_A": 3.16, "Voronoi_volume_A3": 15.2, "Bader_charge_e": 1.87}, "top_over_its_two_ends_eV": {"r²SCAN": [0.55, 0.51]}, "top_over_the_lowest_form_eV": {"r²SCAN": 0.91}}, {"hop": 2, "between_forms": ["H", "G"], "atoms_that_move_A": [["Al", 2.52]], "Al_at_the_top": {"height_A": 1.14, "neighbours_A": {"Ni": [2.23, 2.29, 2.36], "Si": [2.56]}, "next_atom_beyond_those_A": 2.83, "Voronoi_volume_A3": 16.7, "Bader_charge_e": 1.83}, "top_over_its_two_ends_eV": {"r²SCAN": [0.49, 0.64]}, "top_over_the_lowest_form_eV": {"r²SCAN": 1.12}}, {"hop": 3, "between_forms": ["one that isn't listed", "one that isn't listed"], "atoms_that_move_A": [["Si", 1.77]], "Si_at_the_top": {"height_A": 1.71, "neighbours_A": {"Ni": [2.2, 2.24, 2.26, 2.56, 2.82], "Si": [2.51, 2.71, 2.76, 2.76]}, "next_atom_beyond_those_A": 3.18, "Voronoi_volume_A3": 14.0, "Bader_charge_e": 0.46}, "top_over_the_lowest_form_eV": {"r²SCAN": 1.18}}, {"hop": 4, "between_forms": ["F", "I"], "atoms_that_move_A": [["Si", 1.78]], "Si_at_the_top": {"height_A": 1.71, "neighbours_A": {"Ni": [2.2, 2.24, 2.26, 2.56, 2.83], "Si": [2.51, 2.71, 2.76, 2.76]}, "next_atom_beyond_those_A": 3.19, "Voronoi_volume_A3": 14.0, "Bader_charge_e": 0.46}, "top_over_its_two_ends_eV": {"r²SCAN": [0.79, 0.33]}, "top_over_the_lowest_form_eV": {"r²SCAN": 1.19}}, {"hop": 5, "between_forms": ["one that isn't listed", "one that isn't listed"], "atoms_that_move_A": [["Si", 1.82], ["Al", 0.97]], "Al_at_the_top": {"height_A": 0.33, "neighbours_A": {"Ni": [2.34, 2.34, 2.34, 2.54, 2.59], "Si": [2.53]}, "next_atom_beyond_those_A": 2.85, "Voronoi_volume_A3": 14.1, "Bader_charge_e": 1.9}, "top_over_the_lowest_form_eV": {"r²SCAN": 1.21}}, {"hop": 6, "between_forms": ["G", "one that isn't listed"], "atoms_that_move_A": [["Si", 1.81], ["Al", 0.96]], "Al_at_the_top": {"height_A": 0.34, "neighbours_A": {"Ni": [2.34, 2.34, 2.35, 2.54, 2.59], "Si": [2.53]}, "next_atom_beyond_those_A": 2.86, "Voronoi_volume_A3": 14.1, "Bader_charge_e": 1.9}, "top_over_the_lowest_form_eV": {"r²SCAN": 1.21}}, {"hop": 7, "between_forms": ["one that isn't listed", "one that isn't listed"], "atoms_that_move_A": [["Si", 3.55], ["Ni", 1.57]], "Si_at_the_top": {"height_A": 0.18, "neighbours_A": {"Ni": [2.18, 2.19]}, "next_atom_beyond_those_A": 2.46, "Voronoi_volume_A3": 13.6, "Bader_charge_e": 0.47}, "top_over_the_lowest_form_eV": {"r²SCAN": 1.32}}, {"hop": 8, "between_forms": ["one that isn't listed", "one that isn't listed"], "atoms_that_move_A": [["Si", 2.89]], "Si_at_the_top": {"height_A": 0.49, "neighbours_A": {"Ni": [2.13, 2.15, 2.29, 2.4], "Si": [2.51]}, "next_atom_beyond_those_A": 2.79, "Voronoi_volume_A3": 15.2, "Bader_charge_e": 0.7}, "top_over_the_lowest_form_eV": {"r²SCAN": 1.36}}, {"hop": 9, "between_forms": ["one that isn't listed", "D"], "atoms_that_move_A": [["Si", 2.93]], "Si_at_the_top": {"height_A": 1.51, "neighbours_A": {"Ni": [2.15, 2.2, 2.2]}, "next_atom_beyond_those_A": 2.6, "Voronoi_volume_A3": 15.3, "Bader_charge_e": 0.65}, "top_over_the_lowest_form_eV": {"r²SCAN": 1.39}}, {"hop": 10, "between_forms": ["J", "C"], "atoms_that_move_A": [["Si", 2.92]], "Si_at_the_top": {"height_A": 0.99, "neighbours_A": {"Ni": [2.16, 2.17, 2.35, 2.5, 2.56], "Si": [2.43]}, "next_atom_beyond_those_A": 2.82, "Voronoi_volume_A3": 13.6, "Bader_charge_e": 0.66}, "top_over_its_two_ends_eV": {"r²SCAN": [0.43, 1.19]}, "top_over_the_lowest_form_eV": {"r²SCAN": 1.44}}], "lowest_route_along_[010]": {"hops_in_a_repeat": 21, "repeat_A": {"[010]": 6.69, "[-101]": 0.0}, "highest_hop": 6, "migration_barrier_eV": {"r²SCAN": 1.21, "PBEsol": 1.19, "RPBE": 1.04}}, "lowest_route_along_[-101]": {"hops_in_a_repeat": 22, "repeat_A": {"[010]": 0.0, "[-101]": 7.56}, "highest_hop": 10, "migration_barrier_eV": {"r²SCAN": 1.44, "PBEsol": 1.46, "RPBE": 1.28}}}], "result": {"in the perfect crystal": {"migration_barrier_eV": {"r²SCAN": 1.44, "PBEsol": 1.53, "RPBE": 1.34}}, "along [010]": {"migration_barrier_eV": {"r²SCAN": 1.21, "PBEsol": 1.19, "RPBE": 1.04}}, "along [-101]": {"migration_barrier_eV": {"r²SCAN": 1.44, "PBEsol": 1.46, "RPBE": 1.28}}, "segregation_energy_eV_negative_if_bound": {"r²SCAN": -0.05, "PBEsol": 0.0, "RPBE": -0.04}, "easiest_top_over_the_lowest_state_in_the_perfect_crystal_eV": {"r²SCAN": 1.17, "PBEsol": 1.19, "RPBE": 1.01}, "easiest_direction_less_the_perfect_crystal_eV": {"r²SCAN": -0.23, "PBEsol": -0.34, "RPBE": -0.3}, "agreement": "The methods agree on the sign. In r²SCAN, PBEsol and RPBE the migration barrier is lower along the boundary. They span 0.11 eV, or 32% of the largest.", "with_the_segregation_energy_counted": {"about": "That difference plus the segregation energy is the change in the activation energy of the flux that this defect carries, while it's dilute and in equilibrium with the perfect crystal. A strongly bound one soon fills its sites, and then gains less. Another defect may carry more.", "easiest_direction_less_the_perfect_crystal_eV": {"r²SCAN": -0.27, "PBEsol": -0.34, "RPBE": -0.33}, "agreement": "The methods agree on the sign. In r²SCAN, PBEsol and RPBE that flux has a lower activation energy along the boundary. They span 0.07 eV, or 21% of the largest."}, "log10_rates": {"about": "The common logarithm of (kT/h) exp(−E/kT), per second, with that migration barrier as E. The prefactor is assumed, and entropies and correlation are left out, so it may be off by a few powers of ten. It's for a defect that is already there.", "at_100_C": {"easiest direction": {"r²SCAN": -3.5, "PBEsol": -3.2, "RPBE": -1.2, "spread": 2.3}, "perfect crystal": {"r²SCAN": -6.6, "PBEsol": -7.8, "RPBE": -5.2, "spread": 2.6}}, "at_400_C": {"easiest direction": {"r²SCAN": 4.1, "PBEsol": 4.2, "RPBE": 5.4, "spread": 1.3}, "perfect crystal": {"r²SCAN": 2.4, "PBEsol": 1.7, "RPBE": 3.1, "spread": 1.4}}}}, "structures": {"of": "Al in place of Si, with one Si vacancy, at the boundary, relaxed in r²SCAN", "cell_A": [[6.6893, 7.5588, 0.0], [-6.6893, 7.5588, 0.0], [0.0, 0.0, 26.6576]], "boundary_at_z_A": 13.33, "symbols": "Ni Ni Ni Ni Ni Ni Ni Ni Ni Ni Ni Ni Ni Ni Ni Ni Ni Ni Ni Ni Ni Ni Ni Ni Si Si Si Si Si Si Si Si Si Si Si Si Si Si Si Si Ni Ni Ni Ni Ni Ni Ni Ni Ni Ni Ni Ni Ni Ni Ni Ni Ni Ni Ni Ni Ni Ni Ni Ni Ni Ni Ni Ni Ni Ni Ni Ni Ni Ni Ni Ni Ni Ni Ni Ni Ni Ni Ni Ni Ni Ni Ni Ni Ni Ni Ni Ni Ni Ni Ni Ni Ni Ni Ni Ni Ni Ni Ni Ni Ni Ni Ni Ni Ni Ni Ni Ni Ni Ni Ni Ni Ni Ni Ni Ni Ni Ni Ni Ni Ni Ni Ni Ni Si Si Si Si Si Si Si Si Si Si Si Si Si Si Si Si Si Si Si Si Si Si Si Si Si Si Si Si Si Si Si Si Si Si Si Si Si Si Si Si Si Si Si Si Si Si Si Si Si Si Si Si Si Si Si Si Si Si Si Si Si Si Si Si Si Si Si Si Si Si Si Si Si Si Si Si Si Si Si Si Si Si Si Si Si Si Si Si Si Si Si Si Si Si Al", "lowest_form_A": [[0.57, 6.38, 0.34], [4.44, 6.38, 0.34], [0.96, 4.14, 1.7], [4.05, 4.14, 1.7], [2.51, 0.21, 1.78], [5.85, 0.26, 1.91], [5.85, 4.04, 24.75], [2.51, 3.99, 24.88], [0.96, 0.36, 24.96], [4.05, 0.36, 24.96], [4.44, 2.61, 26.31], [0.57, 2.6, 26.31], [0.57, 13.94, 0.34], [4.44, 13.94, 0.34], [0.96, 11.7, 1.7], [4.05, 11.7, 1.7], [2.51, 7.77, 1.78], [5.85, 7.82, 1.91], [5.85, 11.6, 24.75], [2.51, 11.55, 24.88], [0.96, 7.92, 24.96], [4.05, 7.92, 24.96], [4.44, 10.16, 26.31], [0.57, 10.16, 26.31], [2.51, 5.13, 0.21], [5.85, 4.46, 0.3], [0.84, 1.82, 1.82], [4.18, 1.82, 1.82], [0.84, 5.6, 24.84], [4.18, 5.6, 24.84], [5.85, 0.68, 26.36], [2.51, 1.35, 26.45], [2.51, 12.69, 0.21], [5.85, 12.02, 0.3], [0.84, 9.38, 1.82], [4.18, 9.38, 1.82], [0.84, 13.16, 24.84], [4.18, 13.16, 24.84], [5.85, 8.24, 26.36], [2.51, 8.91, 26.45], [0.83, 2.86, 4.03], [4.18, 2.86, 4.03], [2.51, 6.61, 4.14], [5.85, 6.57, 4.14], [4.18, 0.66, 5.46], [0.84, 0.66, 5.46], [5.85, 4.37, 5.51], [2.51, 4.37, 5.55], [4.18, 6.98, 7.81], [0.82, 6.98, 7.82], [5.85, 3.14, 7.87], [2.52, 3.14, 7.88], [0.84, 4.78, 9.19], [4.18, 4.76, 9.22], [5.85, 0.94, 9.3], [2.52, 0.94, 9.3], [0.82, 3.52, 11.42], [4.18, 3.6, 11.57], [5.82, 7.24, 11.59], [2.54, 7.23, 11.6], [2.11, 4.96, 13.0], [6.24, 4.99, 13.0], [6.13, 1.22, 13.69], [2.23, 1.19, 13.68], [5.62, 3.46, 14.91], [2.64, 3.44, 15.03], [4.14, 7.4, 15.15], [0.81, 7.35, 15.27], [5.8, 4.72, 17.34], [2.5, 4.7, 17.35], [4.2, 0.97, 17.46], [0.84, 0.98, 17.47], [2.53, 6.9, 18.8], [5.86, 6.92, 18.8], [0.83, 3.2, 18.83], [4.19, 3.2, 18.87], [2.51, 0.6, 21.12], [5.86, 0.58, 21.15], [0.84, 4.44, 21.19], [4.19, 4.43, 21.2], [5.86, 2.79, 22.52], [2.51, 2.83, 22.52], [0.83, 6.64, 22.63], [4.19, 6.64, 22.63], [0.83, 10.42, 4.03], [4.18, 10.42, 4.03], [2.51, 14.17, 4.13], [5.85, 14.13, 4.14], [4.18, 8.21, 5.46], [0.84, 8.22, 5.46], [5.86, 11.92, 5.5], [2.51, 11.92, 5.54], [4.18, 14.54, 7.78], [0.84, 14.54, 7.82], [5.84, 10.69, 7.87], [2.51, 10.7, 7.87], [0.84, 12.34, 9.19], [4.18, 12.3, 9.2], [5.86, 8.48, 9.3], [2.5, 8.48, 9.3], [0.86, 11.09, 11.44], [4.18, 11.11, 11.56], [5.7, 14.78, 11.65], [2.67, 14.78, 11.63], [2.26, 12.55, 12.98], [6.11, 12.52, 12.99], [6.15, 8.72, 13.68], [2.22, 8.75, 13.69], [5.7, 10.97, 15.03], [2.78, 11.0, 14.9], [4.22, 14.95, 15.13], [0.86, 14.87, 15.26], [5.85, 12.26, 17.36], [2.57, 12.28, 17.34], [4.17, 8.53, 17.48], [0.83, 8.49, 17.52], [2.5, 14.48, 18.8], [5.82, 14.46, 18.81], [0.83, 10.75, 18.86], [4.17, 10.76, 18.87], [2.5, 8.14, 21.11], [5.85, 8.15, 21.16], [0.84, 12.0, 21.21], [4.16, 11.98, 21.2], [5.85, 10.35, 22.52], [2.5, 10.38, 22.52], [0.83, 14.21, 22.64], [4.18, 14.2, 22.63], [0.83, 6.3, 2.59], [4.18, 6.3, 2.59], [5.85, 4.37, 3.2], [2.51, 4.4, 3.32], [2.51, 1.3, 3.83], [5.85, 1.3, 3.88], [4.18, 5.95, 5.7], [0.84, 5.96, 5.7], [4.18, 2.86, 6.3], [0.83, 2.86, 6.3], [5.86, 0.94, 7.03], [2.51, 0.94, 7.04], [5.85, 5.4, 7.65], [2.51, 5.41, 7.66], [0.84, 2.49, 9.44], [4.19, 2.52, 9.51], [4.18, 6.96, 10.07], [0.8, 6.98, 10.12], [5.87, 5.06, 10.78], [2.5, 5.06, 10.78], [5.85, 1.98, 11.52], [2.51, 1.99, 11.51], [0.81, 6.9, 13.07], [4.16, 2.42, 13.53], [0.82, 3.11, 13.65], [2.5, 5.77, 15.14], [5.83, 5.75, 15.18], [2.52, 1.27, 15.92], [5.95, 1.43, 15.96], [0.83, 3.19, 16.51], [4.22, 3.18, 16.62], [4.17, 6.29, 17.16], [0.84, 6.26, 17.23], [2.51, 1.63, 19.0], [5.87, 1.62, 18.99], [2.52, 4.71, 19.62], [5.88, 4.71, 19.6], [0.83, 6.64, 20.35], [4.2, 6.63, 20.36], [0.84, 2.18, 20.96], [4.19, 2.17, 20.96], [5.86, 5.08, 22.77], [2.51, 5.08, 22.82], [2.51, 0.62, 23.34], [5.85, 0.59, 23.46], [0.83, 2.52, 24.07], [4.18, 2.52, 24.07], [0.83, 13.86, 2.59], [4.18, 13.86, 2.58], [5.85, 11.93, 3.19], [2.51, 11.96, 3.32], [2.51, 8.86, 3.83], [5.85, 8.86, 3.89], [4.18, 13.51, 5.68], [0.84, 13.52, 5.7], [4.18, 10.41, 6.3], [0.83, 10.42, 6.3], [5.85, 8.48, 7.03], [2.51, 8.49, 7.04], [5.85, 12.95, 7.64], [2.51, 12.96, 7.65], [0.84, 10.06, 9.45], [4.18, 10.04, 9.5], [4.19, 14.5, 10.01], [0.88, 14.54, 10.12], [5.85, 12.61, 10.75], [2.51, 12.6, 10.75], [5.86, 9.52, 11.5], [2.5, 9.52, 11.51], [0.87, 14.46, 13.04], [4.18, 13.79, 13.16], [4.21, 9.89, 13.52], [0.86, 10.72, 13.71], [2.53, 13.29, 15.18], [5.85, 13.31, 15.16], [2.41, 8.96, 15.96], [5.85, 8.81, 15.92], [4.14, 10.72, 16.63], [4.19, 13.84, 17.16], [0.84, 13.74, 17.21], [2.48, 9.18, 18.98], [5.85, 9.18, 19.01], [2.48, 12.27, 19.6], [5.84, 12.26, 19.63], [0.83, 14.2, 20.36], [4.17, 14.18, 20.37], [0.84, 9.74, 20.95], [4.17, 9.72, 20.97], [5.85, 12.64, 22.76], [2.5, 12.64, 22.83], [2.51, 8.18, 23.34], [5.85, 8.15, 23.46], [0.83, 10.08, 24.07], [4.18, 10.08, 24.07], [4.18, 6.15, 13.08]], "top_of_the_easiest_route_A": [[0.57, 6.38, 0.34], [4.44, 6.38, 0.34], [0.96, 4.14, 1.7], [4.05, 4.14, 1.7], [2.51, 0.21, 1.78], [5.85, 0.26, 1.91], [5.85, 4.04, 24.75], [2.51, 3.99, 24.88], [0.96, 0.36, 24.96], [4.05, 0.36, 24.96], [4.44, 2.61, 26.31], [0.57, 2.6, 26.31], [0.57, 13.94, 0.34], [4.44, 13.94, 0.34], [0.96, 11.7, 1.7], [4.05, 11.7, 1.7], [2.51, 7.77, 1.78], [5.85, 7.82, 1.91], [5.85, 11.6, 24.75], [2.51, 11.55, 24.88], [0.96, 7.92, 24.96], [4.05, 7.92, 24.96], [4.44, 10.16, 26.31], [0.57, 10.16, 26.31], [2.51, 5.13, 0.21], [5.85, 4.46, 0.3], [0.84, 1.82, 1.82], [4.18, 1.82, 1.82], [0.84, 5.6, 24.84], [4.18, 5.6, 24.84], [5.85, 0.68, 26.36], [2.51, 1.35, 26.45], [2.51, 12.69, 0.21], [5.85, 12.02, 0.3], [0.84, 9.38, 1.82], [4.18, 9.38, 1.82], [0.84, 13.16, 24.84], [4.18, 13.16, 24.84], [5.85, 8.24, 26.36], [2.51, 8.91, 26.45], [0.83, 2.87, 4.02], [4.18, 2.87, 4.02], [2.51, 6.62, 4.13], [5.85, 6.58, 4.14], [4.18, 0.67, 5.45], [0.84, 0.67, 5.46], [5.86, 4.38, 5.5], [2.51, 4.39, 5.54], [4.18, 7.0, 7.81], [0.81, 7.0, 7.8], [5.84, 3.16, 7.86], [2.52, 3.17, 7.86], [0.84, 4.8, 9.19], [4.18, 4.8, 9.21], [5.82, 0.96, 9.28], [2.53, 0.96, 9.28], [0.86, 3.56, 11.45], [4.17, 3.62, 11.53], [5.91, 7.29, 11.54], [2.46, 7.3, 11.52], [2.19, 5.12, 13.01], [6.14, 5.01, 13.04], [6.1, 1.2, 13.65], [2.26, 1.22, 13.64], [5.68, 3.32, 15.03], [2.79, 3.43, 15.02], [4.09, 7.43, 15.22], [0.87, 7.32, 15.23], [5.86, 4.68, 17.37], [2.52, 4.67, 17.45], [4.19, 0.92, 17.48], [0.83, 1.02, 17.45], [2.5, 6.89, 18.81], [5.84, 6.9, 18.79], [0.82, 3.18, 18.84], [4.2, 3.17, 18.92], [2.5, 0.57, 21.12], [5.86, 0.57, 21.17], [0.83, 4.42, 21.21], [4.19, 4.42, 21.22], [5.86, 2.78, 22.52], [2.5, 2.82, 22.52], [0.83, 6.64, 22.64], [4.19, 6.64, 22.64], [0.83, 10.43, 4.02], [4.18, 10.43, 4.02], [2.51, 14.17, 4.13], [5.85, 14.14, 4.14], [4.18, 8.22, 5.45], [0.84, 8.23, 5.46], [5.85, 11.93, 5.5], [2.51, 11.93, 5.54], [4.18, 14.56, 7.77], [0.85, 14.56, 7.8], [5.85, 10.71, 7.86], [2.52, 10.71, 7.87], [0.83, 12.35, 9.18], [4.19, 12.31, 9.19], [5.88, 8.52, 9.29], [2.49, 8.52, 9.29], [0.81, 11.12, 11.41], [4.18, 11.15, 11.55], [5.68, 14.79, 11.63], [2.66, 14.78, 11.63], [2.24, 12.52, 12.99], [6.13, 12.54, 13.01], [6.13, 8.76, 13.64], [2.28, 8.72, 13.66], [5.74, 10.97, 15.03], [2.62, 10.98, 15.03], [4.16, 14.88, 15.13], [0.87, 14.95, 15.24], [5.86, 12.24, 17.36], [2.48, 12.24, 17.36], [4.18, 8.53, 17.49], [0.83, 8.52, 17.48], [2.5, 14.46, 18.78], [5.87, 14.44, 18.79], [0.84, 10.75, 18.85], [4.17, 10.75, 18.88], [2.51, 8.13, 21.12], [5.85, 8.13, 21.16], [0.84, 11.99, 21.2], [4.17, 11.98, 21.2], [5.85, 10.34, 22.52], [2.5, 10.38, 22.53], [0.83, 14.2, 22.63], [4.18, 14.2, 22.62], [0.83, 6.3, 2.58], [4.18, 6.3, 2.58], [5.85, 4.37, 3.19], [2.51, 4.41, 3.32], [2.51, 1.31, 3.82], [5.85, 1.31, 3.88], [4.18, 5.97, 5.69], [0.83, 5.97, 5.69], [4.18, 2.88, 6.28], [0.83, 2.88, 6.29], [5.85, 0.96, 7.01], [2.51, 0.96, 7.02], [5.85, 5.42, 7.64], [2.51, 5.44, 7.66], [0.85, 2.52, 9.45], [4.18, 2.55, 9.48], [4.19, 7.02, 10.08], [0.75, 7.0, 10.08], [5.86, 5.11, 10.79], [2.51, 5.12, 10.79], [5.84, 2.0, 11.49], [2.51, 1.99, 11.48], [0.8, 6.94, 13.03], [4.18, 2.41, 13.46], [0.92, 3.2, 13.7], [4.92, 5.36, 15.01], [2.52, 1.27, 15.9], [5.87, 1.17, 15.91], [0.91, 3.27, 16.49], [4.18, 3.14, 16.71], [4.16, 6.26, 17.2], [0.88, 6.22, 17.17], [2.5, 1.61, 19.01], [5.86, 1.58, 19.04], [2.5, 4.68, 19.66], [5.86, 4.7, 19.63], [0.83, 6.62, 20.37], [4.18, 6.62, 20.37], [0.83, 2.16, 20.96], [4.19, 2.14, 20.99], [5.86, 5.08, 22.78], [2.51, 5.08, 22.83], [2.51, 0.62, 23.34], [5.85, 0.58, 23.47], [0.83, 2.52, 24.07], [4.18, 2.52, 24.07], [0.83, 13.86, 2.58], [4.18, 13.86, 2.58], [5.85, 11.93, 3.19], [2.51, 11.97, 3.31], [2.51, 8.87, 3.83], [5.85, 8.87, 3.88], [4.18, 13.52, 5.68], [0.84, 13.52, 5.68], [4.18, 10.42, 6.29], [0.83, 10.44, 6.3], [5.86, 8.5, 7.02], [2.51, 8.5, 7.03], [5.85, 12.96, 7.63], [2.51, 12.96, 7.64], [0.82, 10.07, 9.44], [4.18, 10.05, 9.49], [4.18, 14.51, 10.0], [0.91, 14.55, 10.08], [5.86, 12.61, 10.76], [2.5, 12.61, 10.75], [5.87, 9.57, 11.49], [2.48, 9.57, 11.51], [0.86, 14.45, 13.07], [4.18, 13.76, 13.15], [4.19, 10.02, 13.54], [0.82, 10.66, 13.62], [2.44, 13.3, 15.16], [5.9, 13.31, 15.18], [2.47, 8.84, 15.92], [5.84, 8.79, 15.89], [0.81, 10.75, 16.52], [4.18, 10.72, 16.64], [4.17, 13.79, 17.15], [0.81, 13.84, 17.18], [2.5, 9.16, 19.02], [5.85, 9.16, 19.02], [2.5, 12.27, 19.62], [5.86, 12.25, 19.62], [0.83, 14.19, 20.35], [4.18, 14.19, 20.35], [0.84, 9.72, 20.97], [4.18, 9.72, 20.98], [5.85, 12.63, 22.77], [2.51, 12.64, 22.83], [2.51, 8.18, 23.34], [5.85, 8.14, 23.46], [0.83, 10.08, 24.08], [4.18, 10.08, 24.07], [4.18, 6.69, 12.99]]}, "run_times": ["search for forms and paths on the learned potential PET-MAD, 3 runs (223 atoms): 35 to 13,965 s each on 16 vCPUs (AMD EPYC, AMD EPYC 9755).", "r²SCAN relaxations of forms, paths and saddles in the DFT code, 41 runs (223 atoms): 12 to 198 s each on one H100.", "force constants on the learned potential PET-MAD, from which DFT's optimiser starts, 33 runs (223 atoms): 66 to 508 s each on 8 vCPUs (AMD EPYC, AMD EPYC 9755, Intel Xeon).", "search for forms and paths on the learned potential PET-MAD, 24 runs (95 to 223 atoms): 2 to 1,143 s each on 8 vCPUs (AMD EPYC, AMD EPYC 9755, Intel Xeon).", "r²SCAN single point, with a search for lower electronic states, in the DFT code, 20 runs (223 atoms): 54 to 68 s each on one H100.", "PBEsol stresses of the perfect crystal, for its lattice, in the DFT code (8 atoms): 54 s on 16 vCPUs (AMD EPYC).", "PBEsol single point, with a search for lower electronic states, in the DFT code, 5 runs (223 atoms): 28 to 31 s each on one H100.", "RPBE stresses of the perfect crystal, for its lattice, in the DFT code (8 atoms): 49 s on 16 vCPUs (AMD EPYC).", "RPBE single point, with a search for lower electronic states, in the DFT code, 5 runs (223 atoms): 29 to 36 s each on one H100.", "r²SCAN single point, with a search for lower electronic states, in the DFT code (224 atoms): 55 s on one H200.", "PBEsol single point, with a search for lower electronic states, in the DFT code (224 atoms): 27 s on one H200.", "RPBE single point, with a search for lower electronic states, in the DFT code (224 atoms): 39 s on one H200.", "r²SCAN relaxations of forms, paths and saddles in the DFT code, 20 runs (95 atoms): 109 to 560 s each on 8 vCPUs (AMD EPYC, AMD EPYC 9755, Intel Xeon, Intel Xeon 6975P-C).", "r²SCAN single point, with a search for lower electronic states, in the DFT code, 9 runs (95 to 96 atoms): 413 to 704 s each on 8 vCPUs (AMD EPYC, AMD EPYC 9755).", "PBEsol single point, with a search for lower electronic states, in the DFT code, 4 runs (95 to 96 atoms): 172 to 268 s each on 8 vCPUs (AMD EPYC, AMD EPYC 9755).", "RPBE single point, with a search for lower electronic states, in the DFT code, 4 runs (95 to 96 atoms): 156 to 270 s each on 8 vCPUs (AMD EPYC, AMD EPYC 9755, Intel Xeon 6975P-C)."]}